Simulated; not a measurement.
{"property": "capture of carriers at a defect's level", "host": "anatase TiO₂", "formula": "TiO2", "space_group": "I4_1/amd", "defect": "Co on a site of Ti", "symbol": "Co_Ti", "level": "(0/-1)", "method": "Every value is calculated by DFT, and not measured, in our plane-wave PAW DFT code. Each is under its method's name: the screened hybrid HSE06; DD-r²SCAN, which is r²SCAN with a share of 1/ε∞ = 0.166 of unscreened exact exchange; the middle-range hybrid HISS; or plain r²SCAN, whose gap is too narrow. The cell has 162 sites, on r²SCAN's lattice, with one mean-value k-point and smooth cutoffs centred on 510 eV (HSE06 and HISS) and 540 eV (DD-r²SCAN and r²SCAN). Each charge's start came from a search of many sites, shapes and spins in r²SCAN and HSE06. HSE06 relaxed those starts. To find two states that a downhill path joins, one charge's structure is then given the other charge and relaxed. Each method relaxed both states at those spins, and followed each along the line through the minima, with closed shells kept unpolarised. Lower electronic states were searched for at both minima's structures, and not at the other points. The points take a looser SCF tolerance than the default, which moved a test's energy by under 0.2 meV. Where the carrier leaves its orbital on the defect, the difference of the two curves is extended as a straight line. Levels have Kumagai and Oba's correction (Phys. Rev. B 89, 195205), and count from that method's own band edges. The ions beyond the cell are added, as a second vibration that a point charge displaces, to the relaxation energies, Huang–Rhys factors, light, barriers and cross-sections. Cross-sections follow Alkauskas, Yan and Van de Walle (Phys. Rev. B 90, 075202), on each method's anharmonic curves. All take HSE06's electron–phonon coupling with the bands within 26 meV of the edge, uncorrected for the cell's charge, and a point charge's Sommerfeld factor at HSE06's harmonic mean mass. That analysis is by our own code. There is no spin–orbit coupling, dispersion term, vibrational entropy or narrowing of the gap by vibrations.", "lab_check": {"result": "This kind missed most of the marks that were set before it was compared with measurements. Only its levels passed. The figures are HSE06's, mostly for Si, Ge and GaN, and no gate oxide or silicon nitride was checked.", "levels": "Passed in HSE06 and DD-r²SCAN, and missed in the other two. 55 of 57 were found, and missed by 0.13 eV on average (10% of the gap), and by up to 0.67. DD-r²SCAN's missed by 0.13, HISS's by 0.18 and r²SCAN's by 0.28. Differences within a host missed by 0.14 eV, which is 90% of their mean size, though those over 0.2 eV had the right sign in 93% of pairs. The only three in oxides (Ga₂O₃ and ZnO) were all about 0.4 eV too shallow (34 to 71% of their depth). HSE06's gaps of GaN and AlN are 8% too narrow, and the other hybrids' 5 to 16% too wide. Oxides' gaps may be further off.", "relaxation_energies": "Missed. 20 were too large by 0.17 eV on average (53% of the measured mean), as an offset and not a factor, and the other hybrids' were larger still. In GaN about 0.07 eV of that comes from how the measured ones are defined. Changes within a host were good to 28%, and those over 0.1 eV had the right sign in 96% of pairs. Ten phonon energies were 37% too low, largely as they leave out the ions beyond the cell.", "light": "Missed. All 16 energies were too low, by 0.45 eV on average (17%; DD-r²SCAN's missed by 12% and HISS's by 11%) and by up to 1.3 in ZnO, though changes over 0.2 eV within a host all had the right sign. Ten widths in GaN were within 11% on average, but their order was unreliable.", "cross_sections": "Missed badly. 30 of 44 got a value. The 16 that release under three times their relaxation energy were off by a median factor of 10, and by up to 10⁵. The other 14 were off by a median factor of about 6,000, and by up to 10¹⁰ or more, nearly all too low, as were all 7 at attractive centres.", "barriers": "Missed. The cross-sections' own had a value for only 11, which missed by 0.02 eV on average, or as much as their size. Of the 16 classical barriers on the curves, 8 were under 0.1 eV, and the rest were 0.12 to 2.3 eV. So a high barrier or a small cross-section here doesn't show that the real capture is slow."}, "known_error": "A random sample, of 69 levels of 25 defects, was repeated in HSE06 in a cell about twice as large, at one k-point. In gaps over 2 eV the levels moved by 0.3% of the gap on average, the relaxation energies by 1.5% of their mean and the barriers by 5% of theirs. In narrower gaps those were 1.3%, 7% and 27%, the last mostly in a few cases. Cross-sections typically moved under twofold, but at worst by over 10⁵ (in Ge). By the later, fuller set of those repeats, about one in nine distances between the minima, and one in seven Huang–Rhys factors, moved by 10% or more. Searching 26 crossings in all coordinates changed their barriers by about 20% of their mean, and lowered 5 by over 0.1 eV. In a small cell, VASP's HSE06 repeated 172 sums of the two relaxation energies to 0.3% of their mean in the wider gaps, and to 0.5% in the narrower. In one more it ended in another electronic state, and was 55% higher. A barrier that rests on an extended curve is rough. Searching 47 defects again, with three times the random moves, found a state that was over 0.1 eV lower at 5 of their 154 stable charges (3%), all in oxides.", "definitions": "Q is the mass-weighted distance along the straight line from the higher charge's minimum (x = 0) to the lower's (x = 1). A charge's relaxation energy is its energy at the other's structure above its own minimum. Its phonon energy is from the cell's curvature along Q about that minimum, and its Huang–Rhys factor counts the phonons in its relaxation. A barrier on the curves is the least classical energy at which the two states meet, with the carrier at its band's edge. Tunnelling or a crossing off the line can make a real activation energy far lower, and a repulsive centre's field adds to it. Marcus's is (released − λ)²/4λ, for the mean relaxation energy λ, where the two are within twofold. A capture is inverted if it releases more than the final charge's relaxation energy. Light's energies are vertical ones, between the level and that band's edge. They're given where they lie in the gap and both charges keep the carrier on the defect, and don't show that it glows. A width is at half height, for a Gaussian. It takes one vibration along the line for all those in the cell, and so is narrower than they would give wherever soft and stiff ones both take part. A cross-section is for direct capture by many phonons alone, into one final structure, and is the coefficient over √(3kT/m), with the density-of-states mass. It leaves out capture through excited or hydrogen-like states, other vibrations, Auger capture and light, so a real one can be far larger. The carrier is taken to be in its band, though many oxides trap holes by themselves. A host's atom between the sites, with an empty site beside it, has sometimes just swung aside by about 1 Å, with its bonds whole. A small v is a vacancy.", "notes_with_values_in_HSE06_unless_they_name_another_method": ["In this host HSE06 traps a hole with no defect, about 0.51 eV from its band's edge. So a defect binds one only by as much as its level is deeper than that.", "Some of these results are doubtful; see the notes after them."], "band_gap_eV": {"HSE06": 3.68, "DD-r²SCAN": 3.97, "HISS": 4.47, "r²SCAN": 2.52}, "level_above_valence_band_eV": {"HSE06": 1.38, "DD-r²SCAN": 1.56, "HISS": 1.56, "r²SCAN": 1.37}, "distance_between_the_minima_u½Å": {"HSE06": 1.64, "DD-r²SCAN": 1.52, "HISS": 1.7, "r²SCAN": 1.38}, "longest_move_of_an_atom_Å": {"HSE06": 0.16, "DD-r²SCAN": 0.13, "HISS": 0.17, "r²SCAN": 0.13}, "part_of_each_relaxation_energy_from_ions_beyond_the_cell_eV": 0.24, "states": [{"charge": 0, "net_spin_μB": 1, "structure_in_HSE06": "One Co lies on a 6-fold site of Ti, with 6 O at 1.77 to 1.92 Å.", "relaxation_energy_eV": {"HSE06": 0.98, "DD-r²SCAN": 0.92, "HISS": 1.09, "r²SCAN": 0.8}, "phonon_energy_meV": {"HSE06": 52, "DD-r²SCAN": 53, "HISS": 54, "r²SCAN": 52}, "Huang_Rhys_factor": {"HSE06": 17.0, "DD-r²SCAN": 15.0, "HISS": 18.0, "r²SCAN": 13.0}}, {"charge": -1, "net_spin_μB": 2, "structure_in_HSE06": "One Co lies on a 6-fold site of Ti, with 6 O at 1.83 to 2.04 Å.", "relaxation_energy_eV": {"HSE06": 1.03, "DD-r²SCAN": 1.04, "HISS": 1.13, "r²SCAN": 0.81}, "phonon_energy_meV": {"HSE06": 50, "DD-r²SCAN": 53, "HISS": 52, "r²SCAN": 50}, "Huang_Rhys_factor": {"HSE06": 18.0, "DD-r²SCAN": 17.0, "HISS": 20.0, "r²SCAN": 14.0}}], "electron_capture": {"reaction": "Co_Ti(0) + e⁻ → Co_Ti(-1)", "centre": "neutral", "energy_released_eV": {"HSE06": 2.29, "DD-r²SCAN": 2.41, "HISS": 2.91, "r²SCAN": 1.16}, "barrier_on_the_curves_eV": {"r²SCAN": 0.04}, "Marcus's_barrier_eV": {"HSE06": 0.41, "DD-r²SCAN": 0.53, "HISS": 0.72, "r²SCAN": 0.04}, "emitted_light_eV": {"HSE06": 1.26, "DD-r²SCAN": 1.38, "HISS": 1.77, "r²SCAN": 0.35}, "its_width_at_0_K_eV": {"HSE06": 0.58, "DD-r²SCAN": 0.62, "HISS": 0.6}, "absorbed_light_that_frees_the_carrier_eV": {"HSE06": 3.27, "DD-r²SCAN": 3.33, "HISS": 4.0, "r²SCAN": 1.96}, "doubts_on_the_cross_section": "The coupling along the line is very weak, as it is where symmetry forbids it, so other vibrations, or a band just past the edge, may carry the capture. With the coupling at Co_Ti(0) instead, HSE06 gives 1.8e-22 cm².", "direct_multiphonon_cross_section_at_300_K_cm²": {"HSE06": 5.4e-21, "DD-r²SCAN": 3.7e-21, "HISS": 7.4e-24, "r²SCAN": 7.8e-18}, "its_range_among_the_hybrids_in_decades": 2.9, "in_HSE06": {"coupling_eV_per_u½Å": 0.002, "coupling_taken_at": "Co_Ti(-1)", "Sommerfeld_factor_at_300_K": 1.0, "coefficient_at_300_K_cm³_per_s": 6.8e-14, "cross_section_cm²": {"150 K": 3.6e-21, "450 K": 1.2e-20}, "its_activation_energy_near_300_K_eV": 0.04}}, "hole_capture": {"reaction": "Co_Ti(-1) + h⁺ → Co_Ti(0)", "centre": "attractive", "energy_released_eV": {"HSE06": 1.38, "DD-r²SCAN": 1.56, "HISS": 1.56, "r²SCAN": 1.37}, "barrier_on_the_curves_eV": {"HSE06": 0.05, "HISS": 0.07}, "Marcus's_barrier_eV": {"HSE06": 0.04, "DD-r²SCAN": 0.09, "HISS": 0.04, "r²SCAN": 0.1}, "emitted_light_eV": {"HSE06": 0.41, "DD-r²SCAN": 0.64, "HISS": 0.47, "r²SCAN": 0.57}, "absorbed_light_that_frees_the_carrier_eV": {"HSE06": 2.41, "DD-r²SCAN": 2.59, "HISS": 2.69, "r²SCAN": 2.17}, "doubts_on_the_cross_section": "An attractive centre often captures much faster through its hydrogen-like states.", "direct_multiphonon_cross_section_at_300_K_cm²": {"HSE06": 1.1e-16, "DD-r²SCAN": 1.9e-17, "HISS": 9.2e-17, "r²SCAN": 2.8e-17}, "its_range_among_the_hybrids_in_decades": 0.8, "in_HSE06": {"coupling_eV_per_u½Å": 0.0031, "coupling_taken_at": "Co_Ti(0)", "Sommerfeld_factor_at_300_K": 4.2, "coefficient_at_300_K_cm³_per_s": 1.1e-09, "cross_section_cm²": {"150 K": 1.9e-16, "450 K": 9.2e-17}, "its_activation_energy_near_300_K_eV": -0.02}}, "agreement_between_methods": {"the_level_lies": {"in the gap's lower half": "HSE06, DD-r²SCAN and HISS", "in the gap's upper half": "r²SCAN"}, "the_lower_barrier_on_the_curves_is": {"the hole's": "HSE06, DD-r²SCAN and HISS", "the electron's": "r²SCAN"}, "the_electron's_capture_is": {"inverted": "HSE06, DD-r²SCAN, HISS and r²SCAN"}, "the_hole's_capture_is": {"inverted": "HSE06, DD-r²SCAN, HISS and r²SCAN"}, "range_of_λ_among_the_hybrids_as_percent_of_its_mean": 13}, "atoms_in_HSE06": {"orbital_that_takes_the_carrier": "By Löwdin's projections at x = 0.5 and one k-point, which can make like atoms differ, it has 47% on Co1 (mostly d), 11% on O2 (mostly p), 11% on O3 (mostly p), 7% on O4 (mostly p) and 6% on O5 (mostly p), and 1% on the half of the atoms that is furthest from the defect.", "bonds_and_near_distances_that_change_most_Å_from_0_to_-1": ["O2–Co1 1.878 → 2.041", "O3–Co1 1.879 → 2.042", "Ti4–O3 1.945 → 1.837", "Ti3–O2 1.940 → 1.835", "Ti2–O2 1.996 → 1.917", "Ti1–O3 1.990 → 1.913"], "columns": "atom | place at x = 0, in Å from the defect's middle | move to x = 1, in Å | moments at x = 0 and 1, in μB | Bader charges likewise", "nearest_atoms": ["Co1 | 0.00 0.00 0.00 | 0.00 0.02 -0.04 | 0.93 1.85 | 1.79 1.70", "O1 | 0.00 0.00 -1.77 | 0.00 0.01 -0.10 | 0.11 -0.03 | -1.06 -1.13", "O2 | -1.84 0.00 0.39 | -0.14 -0.04 0.06 | 0.01 0.06 | -1.12 -1.17", "O3 | 1.84 0.00 0.39 | 0.14 -0.05 0.06 | 0.01 0.06 | -1.12 -1.17", "O4 | 0.00 1.88 -0.33 | 0.00 0.03 -0.04 | -0.03 0.01 | -1.13 -1.17", "O5 | 0.00 -1.89 -0.33 | 0.00 -0.03 -0.05 | -0.03 0.00 | -1.13 -1.16", "O6 | 0.00 0.00 1.92 | 0.00 0.04 -0.02 | -0.01 -0.02 | -1.13 -1.17", "Ti1 | 1.86 0.00 2.38 | 0.01 0.00 -0.02 | 0.00 0.00 | 2.45 2.45", "Ti2 | -1.86 0.01 2.39 | -0.01 -0.01 -0.03 | 0.00 0.00 | 2.45 2.45", "Ti3 | -3.74 0.00 0.01 | -0.03 0.00 0.03 | 0.01 0.02 | 2.45 2.43", "Ti4 | 3.74 0.00 0.01 | 0.03 -0.01 0.03 | 0.01 0.02 | 2.45 2.43"]}, "curves_in_HSE06": {"columns": "x | Q in u½Å | the cell's energy in eV above its own minimum, of Co_Ti(0) | of Co_Ti(-1). Brackets mark a point that the curve leaves out, as one charge's electrons are changing their state there or before it, and a dash one that wasn't obtained.", "points": ["-1.58 | -2.58 | 2.625 | (5.286)", "-1.19 | -1.95 | 1.421 | (3.728)", "-0.80 | -1.32 | 0.618 | 2.501", "-0.41 | -0.68 | 0.155 | 1.557", "0.00 | 0.00 | 0.000 | 0.785", "0.25 | 0.41 | 0.053 | 0.445", "0.50 | 0.82 | 0.200 | 0.199", "0.75 | 1.23 | 0.428 | 0.050", "1.00 | 1.64 | 0.733 | 0.000", "1.42 | 2.32 | 1.397 | 0.140", "1.87 | 3.06 | (1.947) | 0.600", "2.33 | 3.81 | – | 1.402", "2.80 | 4.59 | – | 2.605"]}, "host_crystal": {"primitive_cell_Å": ["-3.7775 0.0000 0.0000", "0.0000 -3.7775 0.0000", "1.8888 1.8888 4.7904"], "supercell_matrix": [[2, -1, 2], [1, -2, -2], [4, 1, 1]], "nearest_image_Å": 12.8, "means_over_directions_in_r²SCAN": {"optical_permittivity": 6.02, "static_permittivity": 47.8, "mean_longitudinal_optical_phonon_meV": 100}, "masses_of_one_band_and_valley_in_HSE06": {"electron": {"density_of_states": 0.86, "harmonic_mean": 0.61}, "hole": {"density_of_states": 1.5, "harmonic_mean": 1.4}}}, "notes_on_the_results": {"notes_with_values_in_HSE06_unless_they_name_another_method": ["The search for starts, in HSE06 or r²SCAN, met a state well under its own lowest Co_Ti(0), at this charge or another, in which the host had rearranged further or another defect had formed. That state wasn't taken as a start.", "At the other charge's structure Co_Ti(0) has a lower electronic state than the one whose values are given: by 0.12 eV in HSE06 (net spin 3 μB), 0.09 eV in DD-r²SCAN (net spin 5 μB) and 0.12 eV in HISS (net spin 3 μB).", "This Co_Ti(-1) lies 0.38 eV above the lowest that was found at that charge, which has a net spin of 4 μB against this one's 2. The level between the two charges' lowest states is at 1.01 eV from the valence band's edge.", "At its own structure Co_Ti(-1) has a lower electronic state than the one whose values are given: by 0.23 eV in HSE06 (net spin 4 μB), 0.39 eV in DD-r²SCAN (net spin 4 μB), 0.19 eV in HISS (net spin 4 μB) and 0.22 eV in r²SCAN (net spin 0 μB).", "At the other charge's structure Co_Ti(-1) has a lower electronic state than the one whose values are given: by 0.31 eV in HSE06 (net spin 0 μB), 0.43 eV in DD-r²SCAN (net spin 0 μB), 0.34 eV in HISS (net spin 0 μB) and 0.46 eV in r²SCAN (net spin 0 μB).", "One carrier changes the net spin by only 1 μB, so no single capture joins the two charges' lowest states."]}, "run_times": ["HSE06 relaxation and search for lower electronic states in our DFT code, 4 runs (162 atoms): 54 to 100 s each on one H100.", "HSE06 in our DFT code: both charges' relaxations, the points of both curves, and the searches for lower electronic states (162 atoms): 636 s on one H100.", "HSE06 relaxation of the perfect supercell, and band edges in the primitive cell, in our DFT code (162 atoms): 15 s on one H100.", "HSE06 electron–phonon couplings with the band edges in our DFT code (162 atoms): 323 s on one H100.", "DD-r²SCAN in our DFT code: both charges' relaxations, the points of both curves, and the searches for lower electronic states (162 atoms): 1,133 s on one H100.", "DD-r²SCAN relaxation of the perfect supercell, and band edges in the primitive cell, in our DFT code (162 atoms): 18 s on one H100.", "HISS in our DFT code: both charges' relaxations, the points of both curves, and the searches for lower electronic states (162 atoms): 759 s on one H100.", "HISS relaxation of the perfect supercell, and band edges in the primitive cell, in our DFT code (162 atoms): 43 s on one H100.", "r²SCAN in our DFT code: both charges' relaxations, the points of both curves, and the searches for lower electronic states (162 atoms): 4,187 s on 32 vCPUs (Intel Xeon 6975P-C).", "r²SCAN relaxation of the perfect supercell, and band edges in the primitive cell, in our DFT code (162 atoms): 27 s on 32 vCPUs (AMD EPYC 9755)."]}